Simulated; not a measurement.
{"formula": "Ca2SiS4", "space_group": "Fddd", "property": "effective masses", "method": {"name": "r²SCAN without spin–orbit coupling or phonons, as the bare bands' conductivity masses, averaged over each edge's carriers at 300 K", "program": "The DFT code and BoltzTraP2 26.3.1", "known_error": "In our tests against HSE06 with spin–orbit coupling, r²SCAN's mean masses were 8% off for the electrons of 12 semiconductors and 13% off for the holes of nine, which were mostly too light."}, "notes": ["A carrier's mass is the harmonic mean over directions.", "The distance to the next band is the least at one k-point, among the states within 0.1 eV of the edge.", "Coordinates of k are in the reciprocal axes of the conventional cell.", "The remaining notes are on the crystal's structure and ground state.", "The gap in r²SCAN is typically 20 to 30% too narrow, by our tests."], "caution": "The crystal's structure or ground state is in some doubt; see the notes after the results.", "values": {"electron_mass_mₑ": 0.71, "electron_masses_by_direction_mₑ": {"along b": 0.35, "along c": 0.99, "along a": 2.4}, "electron_density_of_states_mass_mₑ": 0.91, "effective_density_of_conduction_states_at_300_K_per_cm3": 2.2e+19, "conduction_bottom_at": "Γ", "distance_to_the_next_conduction_band_eV": 0.09, "hole_mass_mₑ": 0.96, "hole_masses_by_direction_mₑ": {"along a": 0.8, "along b": 1.1, "along c": 1.1}, "hole_density_of_states_mass_mₑ": 1.4, "effective_density_of_valence_states_at_300_K_per_cm3": 4.3e+19, "valence_top_at": "near k = (0, 0.53, 0)", "distance_to_the_next_valence_band_eV": 0.28}, "structure": {"origin_choice": 2, "cell": {"a": 7.457, "b": 12.039, "c": 15.099}, "sites": [["Ca", "16f", 0.125, 0.4269, 0.125], ["Si", "8a", 0.125, 0.125, 0.125], ["S", "32h", 0.0384, 0.2646, 0.4497]], "relaxed_in": "r²SCAN", "starting_structure": "a calculated one from the Alexandria database"}, "ground_state": {"method": "r²SCAN", "program": "dft", "energy_above_hull_meV_per_atom": 54, "magnetic_order": "none"}, "notes_on_the_results": {"notes": ["The remaining notes are on the crystal's structure and ground state.", "The crystal lies 54 meV per atom above another structure of this formula, one from the Materials Project in space group Pnma."]}, "run_times": {"this_property": ["r²SCAN single point with band energies, 2 runs (14 atoms, 32 k-points): 12 s (bands at 19 k-points) and 18 s (bands at 40 k-points) on 4 vCPUs.", "r²SCAN single point with band energies, 4 runs (14 atoms, 32 k-points): from 13 s (bands at 320 k-points) to 20 s (bands at 226 k-points) on 16 vCPUs, summing to 65 s.", "BoltzTraP2, band interpolation and Boltzmann transport (14 atoms, 4 bands, 498 irreducible k-points): 19 s on 4 vCPUs (AMD EPYC).", "Together these used 21 vCPU-minutes."]}}